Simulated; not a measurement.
{"formula": "TlUBr5", "space_group": "C2/c", "property": "refractive index and optical absorption", "method": {"name": "r²SCAN+U by independent particles, moved to HSE06's gap, without excitons, local fields, phonons or spin–orbit coupling", "program": "dft", "known_error": "We have no test on magnets, and in our tests on 54 other crystals with direct gaps over 1.2 eV, it missed the refractive index measured below the gap by 3% on average."}, "notes": ["In a magnet one shift for all transitions is crude, and those within an ion's own shell, which colour many such crystals, are missing. With Tl and uranium, spin–orbit coupling could lower the edge by anything from almost nothing to about 1.2 eV, and no value from this spectrum is corrected for that. If p, d or f levels of Tl and uranium form a band edge, spin–orbit coupling mixes them, which can brighten a weak or forbidden transition, though not one that parity forbids, and can shrink the spread between polarisations. r²SCAN+U misplaces the f levels of uranium, so the transitions from or to them are unreliable.", "Spin–orbit coupling, which is left out, splits a partly filled f shell, and may change the gap and this spectrum markedly.", "The onsets share the error of HSE06's gap. We have no test on such magnets, and in our tests on four magnetic dioxides of actinides HSE06 missed the measured gap by 0.3 eV on average.", "Coordinates of k are in the reciprocal axes of the conventional cell.", "The remaining notes are on the crystal's structure and ground state.", "The ground state's moments on uranium are the spins alone, without the orbital moments that spin–orbit coupling brings. The real moments on uranium, and their order, may be quite different, or they may vanish.", "In our tests on UO₂, CeO₂ and CeF₃, the gap in r²SCAN+U was about 1 to 3 eV too narrow (against the measured gaps in Chen and Kaltsoyannis, J. Phys. Chem. C 126, 11426, 2022; Lukens et al., Chemical Science, 2023; and Itoh et al., Journal of Luminescence, 2009).", "With spin–orbit coupling a gap in r²SCAN+U is usually too narrow, so it needn't be nearer the real one than the gap without.", "r²SCAN+U can choose the wrong magnetic order, or give one to a crystal that really has none."], "caution": "The crystal's structure or ground state is in some doubt; see the notes after the results.", "structure": {"cell": {"a": 12.552, "b": 8.477, "c": 11.369, "beta": 113.68}, "sites": [["Tl", "4e", 0, 0.475, 0.25], ["U", "4a", 0, 0, 0], ["Br", "4e", 0, 0.0732, 0.25], ["Br", "8f", 0.0929, 0.2976, 1.0104], ["Br", "8f", 0.2162, 0.1257, 0.6238]], "relaxed_in": "r²SCAN+U (U = 1 eV on uranium)", "starting_structure": "a calculated one from the Alexandria database"}, "values": {"refractive_index_at_long_wavelengths": 1.88, "electronic_permittivity": 3.53, "refractive_index_at_589_nm": 1.94, "refractive_index_at_589_nm_by_polarisation": {"at 14° from c": 1.87, "along b": 1.95, "at 38° from a": 1.98}, "birefringence_at_long_wavelengths": 0.092, "birefringence_at_589_nm": 0.11, "abbe_number": 20, "onset_of_direct_absorption_at_1_per_μm_eV": 3.48, "onset_above_band_gap_eV": 0.35, "onset_of_direct_absorption_at_10_per_μm_eV": 3.85, "direct_absorption_at_589_nm_per_μm": 0, "efficiency_of_an_ideal_solar_cell_0.5_μm_thick_by_direct_absorption_percent": 1.2}, "ground_state": {"method": "r²SCAN+U", "program": "dft", "energy_above_hull_meV_per_atom": 42, "magnetic_order": "antiferromagnetic", "kind_of_order_is_decided_in_this_method": false}, "notes_on_the_results": {"notes": ["Every transition is moved up by 1.27 eV, which makes the least direct gap 3.14 eV, as in HSE06. That is also its band gap, to within 0.02 eV.", "The transition across r²SCAN+U's least direct gap, at the zone-boundary point k = (1, 0, 0), is forbidden or nearly so: its Kane energy 2|p|²/m is under 0.01 eV. The first transition at that point whose mean Kane energy is 1 eV or more lies 2.62 eV higher.", "Direct absorption that is under 1 per μm, but can still matter in a thick piece, begins at the least direct gap of 3.14 eV.", "Some polarisation reaches 1 per μm at 3.45 eV, and at 3.85 eV all of them do, a spread of 0.40 eV. The first polarisation lies along b and the last at 12° from c, 90° apart. In between, the strongest absorption falls back to 1.6 per μm, at 3.64 eV.", "Up to 10 eV, the mean ε₂, smoothed by 0.1 eV, has peaks of 0.97 at 3.9 eV and 5.9 at 7.0 eV.", "Sunlight (AM1.5G) offers 1.2 mA/cm² above the band gap of 3.13 eV, of which a film 500 nm thick on a mirror, with no reflection at its front, absorbs 0.5. With only the radiative loss of a perfect absorber with that gap, a film's efficiency would be 1.2%.", "The remaining notes are on the crystal's structure and ground state.", "The magnetic order is undecided, since the lowest states are too close to rank with confidence.", "The gap depends on the order: in r²SCAN+U and on the same k-points, another state, with a net moment of 2.0 μB per formula unit, has a gap that is 0.15 eV narrower."]}, "run_times": {"this_property": ["HSE06 single point with band energies, 2 runs (14 atoms, 15 k-points, spin-polarised): 27 min (bands at 6 k-points) and 43 min (bands at 9 k-points) on 16 vCPUs (Intel Xeon).", "PBEsol+U single point, 2 runs (14 atoms, 9 k-points, spin-polarised): 14 s to 2.3 min each on 4 vCPUs (Intel Xeon).", "PBEsol+U search for the lowest filling of the orbitals (14 atoms, 9 k-points, spin-polarised, light settings): 2.9 min on 4 vCPUs (Intel Xeon).", "r²SCAN+U single point with independent-particle optics, 2 runs (14 atoms, 75 k-points, spin-polarised): 4.2 min (1 k-point for the optics, 55 empty bands) and 25 min (117 empty bands, k·p interpolation between the k-points) on 16 vCPUs (Intel Xeon).", "Together these used 27 vCPU-hours."]}}